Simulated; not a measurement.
{"material": "amorphous SiO₂/largely crystalline HfO₂ with an oxide layer of 50% La and 50% Th", "family": "dipole layers between amorphous silica and largely crystalline hafnia", "design": {"dopant": "Th", "codopant": "La", "share": 50}, "added_cations_1e14_per_cm2": {"La": 3.63, "Th": 3.63}, "method": "Learned potentials made this structure. NEP89 quenched the two films, and PET-MAD relaxed them, and then, with every mass set to 25 u, melted the middle of the stack at 5000 K, held it at 3200 K for 4.5 ps, cooled it to 1400 K in 9 ps and then to 100 K, and relaxed it. r²SCAN at 500 eV (PAW, Γ point, dipole correction) then relaxed it for up to 12 steps, towards 0.12 eV/Å. Atoms tagged 0 stayed where the potentials put them, and those tagged 2 moved as one body. The undoped stacks' and crystalline oxides' values were calculated beforehand in the DFT code, with the same PAW files. A threshold shift is the vacuum step of a blank, which is the same stack with a layer of HfO₂, less this stack's.", "check_against_measurements": "This method missed its check: for six elements, differences between mean shifts were 0.32 V off, where 0.25 was allowed and predicting no change gives 0.44. That supports a large change's direction, and not its size. The other quantities are unchecked. No measured shift was compared for Th.", "limits": "There is no silicon channel, gate metal or fixed charge, and the layer was put at the interface by hand. The potentials have no explicit long-range electrostatics. PET-MAD's energies favour large dipoles more than r²SCAN's do, so it probably exaggerates differences between layers. The slab's free faces can set its gap. The melt's height is fixed by an assumed volume for each oxide, which the added thickness mostly repeats.", "note": "This is one small glass. Its step scatters from glass to glass by 0.6 to 1.2 V, depending on the layer, so only the mean of many is a prediction. A state's shares are as the DFT code divides it among the atoms, and another division would give other shares.", "zero_of_the_shifts": "The blank only adds HfO₂ to HfO₂, which should shift nothing, yet its vacuum step lies 0.26 ± 0.05 V from that of the stack with no layer, for an unknown cause. So the zero of these shifts is unsure by about that much, and those from the blank were mostly more negative than the measured ones.", "threshold_shift_of_all_cells_V": {"mean": -0.472, "standard_error": 0.069, "cells": 128, "mean_from_the_stack_with_no_layer": -0.207}, "r2SCAN": {"vacuum_step_hafnia_less_silica_eV": -1.411, "slab_gap_eV": 4.021, "highest_filled_state_shares": {"Si": 0.02, "O": 0.94, "Hf": 0.01, "La": 0.02, "Th": 0.02}, "lowest_empty_state_shares": {"Si": 0.01, "O": 0.36, "Hf": 0.05, "La": 0.38, "Th": 0.2}, "threshold_shift_V": -0.502, "largest_force_left_eV_per_angstrom": 0.54, "dopants": {"La": {"effective_coordination_number": 5.38, "oxygen_bond_angstrom": 2.437, "share_of_its_oxygens_on_Si": 0.55, "share_of_its_oxygens_on_Hf": 0.45}, "Th": {"effective_coordination_number": 5.46, "oxygen_bond_angstrom": 2.324, "share_of_its_oxygens_on_Si": 0.6, "share_of_its_oxygens_on_Hf": 0.3}}, "Si_O_Si_bridges": 38, "oxygens_on_one_Si": 20, "O_O_bonds": 0}, "structure_from_the_learned_potentials": {"cell_angstrom": [10.5, 10.5, 30.0], "elements": "Si Si O O O O Si Si O Si Si Si O O Si O O O O O Si Si Si O Si Si O O Si Si O Si O O O O O Si Si O O O O O O O O O O O Si O Si O O O Si O O O Si O O O O O O O O Si Si O O O O O O O O Hf Hf O Hf Hf O O Hf O O Hf Hf O O O Hf O O O O O O O Hf O O Hf Hf Hf Hf O O Hf Hf O O O Hf Hf O O O O O O Hf O O Hf Hf O O O O Hf O O Hf O O O Hf O Hf O O O O La O O La Th Th O O O La O O Th O La O O Th O", "tags": "0101000101110111110101010110000011101111000110111011010110100001100110101222221122222221122112121212111111122221122122211121221212122111112211111111111111111111111111", "positions_angstrom": [[0.085, 1.847, 6.497], [1.142, 8.33, 9.659], [5.733, 1.923, 9.16], [0.434, 4.86, 12.29], [9.48, 2.924, 5.866], [9.494, 8.159, 6.437], [8.336, 3.964, 6.493], [9.369, 9.785, 13.379], [6.788, 7.422, 6.208], [3.097, 2.691, 11.388], [5.668, 1.645, 10.797], [5.085, 8.593, 13.708], [6.843, 3.628, 5.918], [9.438, 8.238, 16.445], [5.953, 7.311, 10.897], [3.323, 3.263, 12.869], [5.025, 5.146, 13.028], [1.512, 2.418, 11.334], [8.656, 5.58, 6.389], [7.563, 7.606, 10.905], [0.212, 9.227, 6.788], [0.166, 3.456, 11.589], [4.4, 2.756, 8.765], [7.609, 4.718, 12.566], [8.275, 7.118, 6.869], [8.669, 8.02, 9.796], [1.78, 9.134, 10.901], [4.267, 8.167, 5.426], [3.259, 9.254, 6.176], [3.869, 7.798, 8.544], [1.657, 8.867, 6.065], [5.261, 3.991, 6.18], [5.726, 8.208, 15.168], [6.035, 3.038, 11.592], [0.466, 9.907, 13.764], [4.216, 2.88, 5.554], [5.553, 7.818, 12.379], [7.989, 0.948, 16.988], [4.2, 4.108, 13.965], [3.639, 3.438, 10.042], [1.594, 2.156, 5.948], [10.28, 0.24, 6.301], [2.362, 7.375, 8.972], [4.938, 7.969, 9.801], [3.472, 8.22, 13.976], [8.092, 7.309, 8.49], [8.524, 1.619, 9.796], [0.425, 6.169, 15.381], [5.862, 5.688, 10.712], [3.715, 9.208, 7.747], [6.147, 4.681, 11.942], [8.39, 9.594, 9.51], [5.203, 6.975, 6.105], [5.403, 3.163, 14.576], [8.313, 3.641, 8.074], [6.734, 0.513, 11.213], [8.266, 0.26, 10.602], [0.012, 2.103, 8.099], [10.209, 7.611, 10.171], [4.516, 6.73, 7.545], [3.172, 1.799, 6.225], [5.078, 5.465, 5.48], [3.427, 1.845, 7.836], [9.681, 2.585, 12.533], [10.022, 3.668, 10.098], [3.462, 0.288, 5.669], [4.916, 3.97, 7.792], [9.225, 10.353, 11.813], [4.08, 1.311, 11.286], [9.313, 2.744, 8.967], [0.267, 7.341, 16.49], [0.502, 9.185, 8.407], [0.049, 3.927, 18.763], [4.319, 4.13, 22.761], [1.843, 2.375, 24.519], [4.652, 5.88, 24.573], [9.902, 2.373, 24.574], [1.843, 5.877, 24.52], [4.655, 5.739, 17.366], [9.483, 5.728, 19.153], [3.209, 9.377, 23.046], [7.092, 9.378, 24.518], [5.797, 7.626, 24.148], [0.545, 4.122, 24.148], [4.319, 0.628, 22.762], [1.792, 7.628, 22.56], [0.544, 7.623, 24.147], [2.696, 4.248, 18.836], [5.807, 6.09, 20.408], [0.548, 0.623, 24.149], [8.46, 9.376, 23.046], [2.695, 0.374, 18.925], [8.919, 8.255, 13.474], [9.572, 0.624, 22.761], [3.703, 2.282, 18.774], [7.042, 7.623, 22.56], [0.282, 2.316, 20.762], [1.843, 9.375, 24.519], [8.269, 5.851, 20.889], [7.093, 5.878, 24.52], [7.748, 1.111, 18.643], [2.986, 9.314, 20.921], [6.881, 4.265, 20.478], [7.24, 6.209, 16.24], [7.964, 4.249, 18.737], [1.715, 7.58, 20.481], [1.469, 3.986, 20.497], [3.208, 5.879, 23.046], [5.794, 0.626, 24.148], [4.651, 9.376, 24.573], [7.09, 2.375, 24.518], [4.273, 9.459, 19.222], [7.462, 8.023, 16.953], [9.902, 5.874, 24.571], [1.792, 4.126, 22.563], [5.677, 9.279, 20.724], [8.458, 2.373, 23.047], [8.459, 5.874, 23.046], [4.649, 2.38, 24.574], [0.499, 9.062, 20.411], [2.879, 2.424, 20.8], [2.69, 0.614, 14.815], [9.569, 4.122, 22.762], [8.169, 9.458, 20.846], [3.209, 2.378, 23.046], [7.042, 0.625, 22.562], [8.395, 4.033, 15.091], [5.794, 4.127, 24.149], [9.483, 2.217, 19.152], [7.039, 4.128, 22.563], [7.954, 2.387, 20.822], [1.792, 0.628, 22.561], [9.57, 7.625, 22.759], [7.027, 7.77, 20.316], [2.183, 2.232, 17.23], [5.966, 8.226, 18.465], [6.872, 0.476, 20.459], [5.152, 0.86, 19.42], [4.32, 7.628, 22.759], [9.902, 9.374, 24.573], [1.365, 0.382, 20.46], [2.959, 5.775, 20.96], [4.19, 5.638, 19.31], [5.182, 3.753, 19.606], [0.455, 5.886, 20.521], [3.306, 4.808, 15.101], [7.352, 10.023, 16.655], [1.123, 0.259, 16.695], [0.414, 6.479, 17.893], [4.848, 2.646, 17.208], [1.541, 4.28, 16.647], [7.884, 2.473, 13.724], [2.453, 10.102, 12.901], [3.201, 7.528, 18.954], [1.574, 8.326, 16.455], [0.082, 0.622, 18.923], [9.354, 6.025, 13.553], [8.318, 7.339, 18.736], [4.994, 10.192, 13.493], [3.74, 7.543, 16.276], [9.487, 1.596, 16.926], [4.902, 0.793, 15.665], [4.048, 9.558, 17.11], [8.548, 0.391, 14.24], [6.507, 4.198, 16.597], [7.088, 1.94, 16.075]]}, "structure_after_r2SCAN": {"cell_angstrom": [10.5, 10.5, 30.0], "elements": "Si Si O O O O Si Si O Si Si Si O O Si O O O O O Si Si Si O Si Si O O Si Si O Si O O O O O Si Si O O O O O O O O O O O Si O Si O O O Si O O O Si O O O O O O O O Si Si O O O O O O O O Hf Hf O Hf Hf O O Hf O O Hf Hf O O O Hf O O O O O O O Hf O O Hf Hf Hf Hf O O Hf Hf O O O Hf Hf O O O O O O Hf O O Hf Hf O O O O Hf O O Hf O O O Hf O Hf O O O O La O O La Th Th O O O La O O Th O La O O Th O", "tags": "0101000101110111110101010110000011101111000110111011010110100001100110101222221122222221122112121212111111122221122122211121221212122111112211111111111111111111111111", "positions_angstrom": [[0.085, 1.847, 6.497], [1.128, 8.302, 9.629], [5.733, 1.923, 9.16], [0.338, 4.616, 12.527], [9.48, 2.924, 5.866], [9.494, 8.159, 6.437], [8.336, 3.964, 6.493], [9.273, 9.553, 13.342], [6.788, 7.422, 6.208], [3.089, 2.615, 11.342], [5.68, 1.575, 10.758], [4.863, 8.405, 13.473], [6.843, 3.628, 5.918], [9.52, 7.8, 16.455], [6.002, 7.222, 10.785], [3.343, 3.142, 12.838], [5.067, 5.045, 12.82], [1.509, 2.32, 11.342], [8.656, 5.58, 6.389], [7.56, 7.666, 10.884], [0.212, 9.227, 6.788], [0.116, 3.305, 11.654], [4.4, 2.756, 8.765], [7.685, 4.592, 12.526], [8.275, 7.118, 6.869], [8.686, 8.022, 9.78], [1.745, 9.126, 10.865], [4.267, 8.167, 5.426], [3.259, 9.254, 6.176], [3.869, 7.798, 8.544], [1.657, 8.867, 6.065], [5.261, 3.991, 6.18], [5.54, 8.052, 14.91], [6.087, 2.958, 11.533], [0.323, 9.815, 13.874], [4.216, 2.88, 5.554], [5.472, 7.604, 12.248], [7.941, 0.507, 16.777], [4.3, 4.032, 13.808], [3.618, 3.428, 10.035], [1.594, 2.156, 5.948], [10.28, 0.24, 6.301], [2.362, 7.375, 8.972], [4.969, 7.935, 9.751], [3.271, 8.037, 13.757], [8.092, 7.309, 8.49], [8.537, 1.586, 9.785], [0.311, 5.516, 15.918], [6.045, 5.596, 10.561], [3.715, 9.208, 7.747], [6.264, 4.602, 11.818], [8.422, 9.588, 9.423], [5.203, 6.975, 6.105], [5.47, 3.083, 14.443], [8.313, 3.641, 8.074], [6.763, 0.458, 11.187], [8.301, 0.204, 10.565], [0.012, 2.103, 8.099], [10.217, 7.569, 10.126], [4.516, 6.73, 7.545], [3.172, 1.799, 6.225], [5.078, 5.465, 5.48], [3.427, 1.845, 7.836], [9.669, 2.283, 12.48], [10.012, 3.613, 10.159], [3.462, 0.288, 5.669], [4.916, 3.97, 7.792], [9.208, 10.12, 11.762], [4.09, 1.261, 11.204], [9.313, 2.744, 8.967], [0.333, 6.903, 16.737], [0.502, 9.185, 8.407], [0.028, 3.509, 18.565], [4.242, 3.571, 22.544], [1.765, 1.816, 24.302], [4.574, 5.321, 24.356], [9.824, 1.814, 24.357], [1.765, 5.318, 24.303], [4.69, 5.269, 17.222], [9.469, 5.219, 19.068], [3.131, 8.818, 22.829], [7.014, 8.82, 24.301], [5.719, 7.067, 23.931], [0.467, 3.563, 23.932], [4.241, 0.069, 22.545], [1.714, 7.069, 22.344], [0.466, 7.064, 23.931], [2.685, 3.77, 18.647], [5.768, 5.54, 20.224], [0.47, 0.064, 23.932], [8.382, 8.817, 22.829], [2.646, -0.169, 18.784], [8.957, 7.99, 13.468], [9.494, 0.065, 22.544], [3.643, 1.747, 18.617], [6.964, 7.064, 22.344], [0.25, 1.799, 20.511], [1.765, 8.816, 24.302], [8.208, 5.276, 20.699], [7.016, 5.32, 24.304], [7.733, 0.61, 18.436], [2.901, 8.736, 20.707], [6.839, 3.698, 20.262], [7.12, 5.954, 15.891], [7.93, 3.745, 18.534], [1.565, 7.033, 20.194], [1.423, 3.48, 20.286], [3.13, 5.32, 22.83], [5.716, 0.067, 23.932], [4.573, 8.817, 24.356], [7.012, 1.816, 24.301], [4.19, 8.94, 19.042], [7.501, 7.597, 16.856], [9.824, 5.315, 24.354], [1.714, 3.567, 22.346], [5.605, 8.772, 20.529], [8.381, 1.814, 22.83], [8.381, 5.315, 22.829], [4.571, 1.821, 24.357], [0.395, 8.554, 20.39], [2.864, 1.933, 20.611], [2.628, 0.459, 14.808], [9.492, 3.563, 22.545], [8.097, 8.911, 20.62], [3.131, 1.82, 22.829], [6.964, 0.066, 22.345], [8.304, 3.684, 15.081], [5.716, 3.568, 23.933], [9.494, 1.71, 18.89], [6.961, 3.569, 22.346], [7.917, 1.845, 20.614], [1.714, 0.07, 22.344], [9.492, 7.066, 22.542], [6.937, 7.246, 20.127], [1.887, 1.706, 17.335], [5.95, 7.772, 18.269], [6.842, -0.058, 20.231], [5.135, 0.353, 19.154], [4.242, 7.069, 22.543], [9.824, 8.815, 24.356], [1.26, -0.178, 20.266], [2.876, 5.267, 20.742], [4.142, 5.156, 19.142], [5.172, 3.232, 19.325], [0.352, 5.279, 20.531], [3.422, 4.814, 14.91], [7.331, 9.574, 16.422], [1.034, -0.284, 16.483], [0.491, 6.49, 18.331], [4.497, 2.265, 16.886], [1.808, 3.65, 16.378], [7.814, 2.228, 13.601], [2.302, 10.049, 12.843], [3.203, 7.016, 18.74], [1.629, 7.781, 16.331], [-0.022, 0.028, 18.738], [9.244, 5.742, 13.915], [8.229, 6.751, 18.572], [4.772, 10.008, 13.243], [3.809, 7.075, 16.041], [9.448, 1.117, 16.703], [4.916, 0.286, 15.556], [3.989, 9.119, 16.939], [8.282, 0.096, 14.105], [6.452, 3.826, 16.525], [6.968, 1.562, 16.014]]}, "run_times": ["melt and quench of 2 cells with the learned potential PET-MAD, 64 runs (166 atoms): 2,621 to 6,286 s each on 4 vCPUs (AMD EPYC, Intel Xeon).", "r²SCAN relaxation, 128 runs (166 atoms): 142 to 2,035 s each on 16 vCPUs (AMD EPYC, Intel Xeon).", "HSE06 single point, 4 runs (166 atoms): 445 to 639 s each on 16 vCPUs (AMD EPYC)."]}